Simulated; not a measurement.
{"formula": "ZnH4C4O4", "space_group": "C2", "property": "second-order optical susceptibility", "method": {"name": "r²SCAN perturbation theory to third order, for the electrons at low frequency with the ions held", "program": "The DFT code, with our own scripts for the figures over directions", "known_error": "In our tests on 17 crystals with gaps over 1.5 eV in r²SCAN, a main entry was typically 15% from the one measured with infrared light and at worst 3 times it, in NaNO₂, and small entries were far rougher."}, "notes": ["The response has local fields but no excitons, and keeps r²SCAN's own gap, which is about 5.6 eV on its k-mesh, though a mesh can miss the band edges.", "d is half of χ⁽²⁾, in Voigt's notation with x along a, y along b and z normal to both. Symmetry, and Kleinman's at low frequency, gives the entries that aren't listed, and all change sign in the inverted crystal.", "A powder's d is Kurtz and Perry's root mean square over orientations, which ignores phase matching. The largest d is a size, without its sign.", "Miller's ratio is the powder's d over the cube of the mean linear susceptibility.", "The groups that contain hydrogen are held in one orientation here. In a real crystal such groups often turn or are disordered, which can average their share of the effect away.", "r²SCAN can make the gap of an oxide of Zn far too narrow and the electrons' response too large, as in our tests it made ZnO's d₃₃ three times what Zu et al. (arXiv:2304.14532) measured.", "The remaining notes are on the crystal's structure and ground state.", "The gap in r²SCAN is typically 20 to 30% too narrow, by our tests."], "structure": {"cell": {"a": 7.554, "b": 6.092, "c": 6.262, "beta": 108.68}, "sites": [["Zn", "2a", 0, 0, 0], ["H", "4c", 0.1202, 0.3458, 0.683], ["H", "4c", 0.2057, 0.5069, 0.5085], ["C", "4c", 0.0963, 0.4992, 0.5873], ["C", "4c", 0.1301, 0.681, 0.759], ["O", "4c", 0.0042, 0.808, 0.2503], ["O", "4c", 0.2116, 0.2015, 0.0916]], "relaxed_in": "r²SCAN", "starting_structure": "a measured one from the Crystallography Open Database"}, "values": {"powder_d_pm_per_V": 0.7, "largest_d_with_pump_and_harmonic_polarised_alike_pm_per_V": 0.94, "light_polarised_for_that_d": "at θ = 42° from z and φ = 101° from x", "d_pm_per_V": {"d16": 0.82, "d23": -0.67, "d22": -0.5, "d14": 0.25}, "refractive_indices_for_light_polarised": {"at θ = 36° from z and φ = 180° from x": 1.51, "along b": 1.545, "at θ = 54° from z and φ = 0° from x": 1.638}, "miller_ratio_pm_per_V": 0.228}, "ground_state": {"method": "r²SCAN", "program": "dft", "energy_above_hull_meV_per_atom": 102, "magnetic_order": "none"}, "run_times": {"this_property": ["r²SCAN DFPT Raman tensors and χ⁽²⁾ with their ground state (13 atoms, 48 k-points, further k-points of its own for the field's response): 25 s on 16 vCPUs (Intel Xeon)."]}}